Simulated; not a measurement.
{"formula": "Zr2Ag3", "space_group": "P4/nmm", "property": "Bader charges", "method": {"name": "r²SCAN, with Bader's analysis of an all-electron density by linearised augmented plane waves (LAPW), on the structure that was relaxed by PAW", "program": "The DFT code, after a first analysis in the DFT code", "known_error": "LAPW is used since a first analysis by PAW showed a very flat density between the atoms. There a small change of the density can create, remove or multiply the electrons outside the atoms, and the DFT code warns that even a small error or strain can change an atom's charge by over 1 e. We give no figure for LAPW's own error, and these values are for one functional, one volume and one k-mesh, and for its default basis. A larger basis can still change or remove a faint maximum."}, "notes": ["Sites are numbered by element in the order of the structure's list, and are given only where an element's atoms differ by 0.05 e or more.", "A Bader charge is not an oxidation state: in a salt it's usually smaller, and in an alloy it also counts how the atoms share the space.", "Our own script averages the atoms' charges, and gives any maximum of the density on a bond between two like atoms of a non-metal or metalloid to those atoms.", "Electrons between the atoms, as in an electride, count as an atom's unless the density has a maximum there.", "The remaining notes are on the crystal's structure and ground state.", "r²SCAN can give a metal moments that are too large, or that the real one lacks, and can choose the wrong order."], "values": {"mean_charges_e": {"Zr": 1.19, "Ag": -0.76}, "charges_of_unlike_sites_e": {"Zr1": 0.89, "Zr2": 1.48, "Ag1": -0.76, "Ag2": -0.73, "Ag3": -0.79}, "mean_basin_volumes_Å3": {"Zr": 16.9, "Ag": 20.8}, "electrons_outside_the_atoms_per_formula_unit": 0.09}, "structure": {"origin_choice": 2, "cell": {"a": 3.519, "c": 15.618}, "sites": [["Zr", "2c", 0.25, 0.25, 0.0602], ["Zr", "2c", 0.25, 0.25, 0.6462], ["Ag", "2c", 0.25, 0.25, 0.2543], ["Ag", "2c", 0.25, 0.25, 0.4548], ["Ag", "2c", 0.25, 0.25, 0.8383]], "relaxed_in": "r²SCAN", "starting_structure": "a calculated one, made by putting other elements into a structure from the Materials Project or the Crystallography Open Database and relaxing it with the learned potential PET-OMat"}, "ground_state": {"method": "r²SCAN", "program": "dft", "energy_above_hull_meV_per_atom": 15, "magnetic_order": "antiferromagnetic"}, "notes_on_the_results": {"notes": ["The density has maxima away from the nuclei, whose 0.09 electrons per formula unit belong to no atom.", "Those maxima are faint: on the way to a nearby nucleus the density falls by at most 0.33%. The charges of a formula unit's atoms add up to the electrons outside the atoms, and so depend on them too.", "No other run in this record confirms LAPW's figures.", "The LAPW run was spin-polarised, and its cell of 10 atoms ended with an absolute magnetisation of 1.31 μB, for the first analysis's 1.30."]}, "run_times": {"this_property": ["r²SCAN single point with Bader charges (10 atoms, 484 k-points, spin-polarised): 47 s on 16 vCPUs (AMD EPYC).", "r²SCAN all-electron LAPW single point with Bader charges (10 atoms, 484 k-points, spin-polarised): 6.8 min on 4 vCPUs (Intel Xeon).", "Together these used 40 vCPU-minutes."]}}